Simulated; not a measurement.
{"series": "Loss of X from NX as a radical, in the gas", "what_changes": "the ligand X", "about": "These values are gathered from the members' own records, and the series may have further members that aren't given here. A pair of members is compared in the methods that have both. The methods disagree on it if two put it in opposite orders, each by more than any stated margin, and it's otherwise too close to tell if one is within that margin. Signs are counted likewise. A percentage is null where the mean size is within the margin. Agreement between methods doesn't show that they're right.", "quantities": [{"quantity": "the reaction's enthalpy at 298 K, in kJ/mol", "methods_and_checks": ["Single points, in Gaussian bases, on PBE0-D3(BJ) structures, with shared vibrational and spin–orbit terms. CCSD(T) is in a triple-zeta basis, with MP2's correction to quadruple zeta. A member may never have been made. The check that follows covers only the members that are marked as within it. On 36 measured main-group bond enthalpies (nearly all to H, halogens or alkyls, and none of them to Ga or In), ωB97M-V is off by a mean of 10 kJ/mol (3.1%), and passes the marks that were set beforehand."], "members": [{"member": "NCl (X = Cl)", "note": "ωB97M-V's reaction energy is 26 kJ/mol above CCSD(T)'s 257 (both electronic), so the main value is unsure.", "ωB97M-V": 277.6, "PBE0-D3(BJ)": 293.7, "r²SCAN-D4": 294.8, "ωB97M(2)": 259.3, "CCSD(T)": 251.8}, {"member": "NBr (X = Br)", "ωB97M-V": 206.4, "PBE0-D3(BJ)": 231.0, "r²SCAN-D4": 235.5, "ωB97M(2)": 199.3, "CCSD(T)": 195.5}, {"member": "NI (X = I)", "ωB97M-V": 152.1, "PBE0-D3(BJ)": 179.1, "r²SCAN-D4": 183.7, "ωB97M(2)": 148.5, "CCSD(T)": 148.1}], "agreement": {"margin": 4.0, "all methods": {"on_each_member's_sign": {"agree": 3, "disagree": 0}, "on_each_pair's_order": {"agree": 3, "disagree": 0}}, "PBE0-D3(BJ) against ωB97M-V": {"on_each_member's_sign": {"agree": 3, "disagree": 0}, "on_each_pair's_order": {"agree": 3, "disagree": 0}, "mean_difference": 22.6, "mean_absolute_difference_as_percent_of_the_mean_size": 10.6, "mean_absolute_difference_in_changes_between_members_as_percent_of_their_mean_size": 8.7}, "r²SCAN-D4 against ωB97M-V": {"on_each_member's_sign": {"agree": 3, "disagree": 0}, "on_each_pair's_order": {"agree": 3, "disagree": 0}, "mean_difference": 26.0, "mean_absolute_difference_as_percent_of_the_mean_size": 12.2, "mean_absolute_difference_in_changes_between_members_as_percent_of_their_mean_size": 11.5}, "ωB97M(2) against ωB97M-V": {"on_each_member's_sign": {"agree": 3, "disagree": 0}, "on_each_pair's_order": {"agree": 3, "disagree": 0}, "mean_difference": -9.67, "mean_absolute_difference_as_percent_of_the_mean_size": 4.6, "mean_absolute_difference_in_changes_between_members_as_percent_of_their_mean_size": 11.7}, "CCSD(T) against ωB97M-V": {"on_each_member's_sign": {"agree": 3, "disagree": 0}, "on_each_pair's_order": {"agree": 3, "disagree": 0}, "mean_difference": -13.6, "mean_absolute_difference_as_percent_of_the_mean_size": 6.4, "mean_absolute_difference_in_changes_between_members_as_percent_of_their_mean_size": 17.4}}}, {"quantity": "the length of the bond that breaks, in Å", "methods_and_checks": ["Relaxed in PBE0-D3(BJ), in the DFT code. On 33 measured gas-phase bond lengths, PBE0-D3(BJ) is off by a mean of 0.009 Å (0.5%), and passes the marks that were set beforehand."], "members": [{"member": "NCl (X = Cl)", "PBE0-D3(BJ)": 1.604}, {"member": "NBr (X = Br)", "PBE0-D3(BJ)": 1.768}, {"member": "NI (X = I)", "PBE0-D3(BJ)": 1.953}]}]}